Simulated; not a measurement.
{"formula": "Ca2Rh3IrSb4", "space_group": "P-4m2", "property": "Bader charges", "method": {"name": "r²SCAN, with Bader's analysis of the density", "program": "our DFT code", "known_error": "In our tests on over 100 crystals, our DFT code's and VASP's mean charges of an element differed by 0.01 e in the median, and by about 0.3 e at most, in perchlorates, where our DFT code's match a calculation with all the electrons."}, "notes": ["Sites are numbered by element in the order of the structure's list, and are given only where an element's atoms differ by 0.05 e or more.", "A Bader charge is not an oxidation state: in a salt it's usually smaller, and in an alloy it also counts how the atoms share the space.", "Our own script averages the atoms' charges, and gives any maximum of the density on a bond between two like atoms of a non-metal or metalloid to those atoms.", "Electrons between the atoms, as in an electride, count as an atom's unless the density has a maximum there.", "The values leave out spin–orbit coupling."], "caution": "The crystal's structure or ground state is in some doubt; see the notes after the results.", "values": {"mean_charges_e": {"Ca": 1.45, "Rh": -0.85, "Ir": -0.96, "Sb": 0.15}, "charges_of_unlike_sites_e": {"Rh1": -0.56, "Rh2": -1.0, "Sb1": 0.19, "Sb2": 0.18, "Sb3": 0.13}, "mean_basin_volumes_Å3": {"Ca": 14.4, "Rh": 22.2, "Ir": 24.5, "Sb": 23.0}}, "structure": {"cell": {"a": 4.433, "c": 10.78}, "sites": [["Ca", "2g", 0, 0.5, 0.2453], ["Rh", "1a", 0, 0, 0], ["Rh", "2g", 0, 0.5, 0.6282], ["Ir", "1b", 0.5, 0.5, 0], ["Sb", "1c", 0.5, 0.5, 0.5], ["Sb", "1d", 0, 0, 0.5], ["Sb", "2g", 0, 0.5, 0.8665]], "relaxed_in": "r²SCAN", "starting_structure": "a calculated one from the Alexandria database"}, "ground_state": {"method": "r²SCAN", "program": "our DFT code", "energy_above_hull_meV_per_atom": 66, "magnetic_order": "ferromagnetic", "kind_of_order_is_decided_in_this_method": false}, "notes_on_the_results": {"notes": ["The remaining notes are on the crystal's structure and ground state.", "The magnetic order is undecided, since the lowest states are too close to rank with confidence. DFT often gives a metal weak moments that the real one lacks, so this one's may not be real."]}, "run_times": {"this_property": ["Our DFT code, r²SCAN single point with Bader charges (10 atoms, 432 k-points, spin-polarised): 59 s on 16 vCPUs (Intel Xeon)."]}}